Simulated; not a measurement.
{"formula": "NiRh6Ir", "space_group": "P4/mmm", "property": "relaxed structure and formation energy", "method": {"name": "r²SCAN", "program": "dft", "known_error": "On magnetic metals in our tests, it missed measured formation enthalpies by 0.08 eV per atom and volumes by 2% on average. Its competing phases and elements may have used any of our builds. Put on one zero, their energies agreed within 0.13 meV per atom in nine of ten, but about one magnetic run in fifty ended in another state."}, "notes": ["A learned potential took the relaxation's first steps, and DFT finished it. No distortion of lower symmetry was looked for, except any that an order of spins or orbitals brings, so the crystal may be unstable against one.", "The values with spin–orbit coupling rest on a further run, with no atom moved and the spins started along c. All the others leave it out.", "The hull is built from a list of measured and predicted phases of these elements, in the same method. Most of those were relaxed by a learned potential and then loosely by DFT, which in a few left the potential's cell as it was.", "In our tests the cohesive energies of 22 transition metals missed by 0.4 eV per atom on average, and a compound carries its elements' errors in proportion.", "The states at the Fermi level are averaged over about 0.1 eV.", "A label such as Rh1 counts that element's sites, in the structure's order.", "The formation energy is relative to ferromagnetic fcc Ni, fcc Rh and fcc Ir.", "Our list of phases has no other structure of this formula, so none was compared.", "r²SCAN can give a metal moments that are too large, or that the real one lacks, and can choose the wrong order."], "values": {"formation_energy_eV_per_atom": 0.007, "energy_above_hull_meV_per_atom": 19, "cohesive_energy_eV_per_atom": 5.55, "band_gap_eV": 0.0, "states_at_fermi_level_per_eV_per_atom": 1.07, "unenhanced_sommerfeld_coefficient_mJ_per_K2_per_mol_of_atoms": 2.51, "density_g_per_cm3": 13.39, "volume_Å3_per_atom": 13.47, "magnetic_order": "antiferromagnetic", "kind_of_order_is_decided_in_this_method": true, "net_moment_μB_per_formula_unit": 0.0, "formation_energy_with_spin_orbit_eV_per_atom": 0.003, "band_gap_with_spin_orbit_eV": 0.0, "states_at_fermi_level_with_spin_orbit_per_eV_per_atom": 1.08, "dimensions_of_bonding": 3, "is_polar": false, "nearest_neighbours_Å": {"Ni–Rh": 2.66, "Rh–Rh": 2.66, "Rh–Ir": 2.67}, "neighbours": {"Ni": "12 Rh (8 at 2.66 and 4 at 2.67 Å) [cuboctahedron]", "Rh1": "8 Rh at 2.66 Å and 4 Ni at 2.67 Å [cuboctahedron]", "Rh2": "4 Ir at 2.67 Å and 8 Rh at 2.68 Å [cuboctahedron]", "Rh3": "2 Ni at 2.66 Å, 8 Rh (2 at 2.66, 4 at 2.67 and 2 at 2.68 Å) and 2 Ir at 2.68 Å [cuboctahedron]", "Ir": "12 Rh (4 at 2.67 and 8 at 2.68 Å) [cuboctahedron]"}, "shortest_distances_of_other_pairs_Å": {"Ni–Ir": 3.76, "Ni–Ni": 3.78, "Ir–Ir": 3.78}, "lowest_mixture_of_other_formulas": [{"formula": "Rh4Ir", "space_group": "I4/m", "share_of_atoms": 0.625, "formation_energy_eV_per_atom": -0.018, "structure_is_from": "Alexandria"}, {"formula": "Rh", "share_of_atoms": 0.219}, {"formula": "Ni4Rh", "space_group": "I4/m", "share_of_atoms": 0.156, "formation_energy_eV_per_atom": -0.002, "structure_is_from": "Alexandria"}], "energy_above_that_mixture_meV_per_atom": 19}, "structure": {"cell": {"a": 3.783, "c": 7.529}, "sites": [["Ni", "1a", 0, 0, 0], ["Rh", "1c", 0.5, 0.5, 0], ["Rh", "1d", 0.5, 0.5, 0.5], ["Rh", "4i", 0, 0.5, 0.2476], ["Ir", "1b", 0, 0, 0.5]], "relaxed_in": "r²SCAN", "before_relaxation": {"source": "a calculated one from the Alexandria database", "space_group": "P4/mmm", "cell": {"a": 3.822, "c": 7.625}, "sites": [["Ni", "1a", 0, 0, 0], ["Rh", "1c", 0.5, 0.5, 0], ["Rh", "1d", 0.5, 0.5, 0.5], ["Rh", "4i", 0, 0.5, 0.2484], ["Ir", "1b", 0, 0, 0.5]]}}, "run_times": {"relaxation_and_ground_state": ["The learned potential PET-OMat, first guess at the structure, which DFT may not use (8 atoms): 7 s on 4 vCPUs (Intel Xeon).", "r²SCAN single point, 14 runs: from 8 s (8 atoms, 294 k-points, light settings) to 33 s (8 atoms, 810 k-points, spin-polarised) on 4 vCPUs (AMD EPYC), summing to 4.5 min.", "r²SCAN single point, 9 runs (spin-polarised): from 12 s (16 atoms, 147 k-points, light settings) to 45 s (32 atoms, 196 k-points) on 16 vCPUs (AMD EPYC), summing to 3.6 min.", "r²SCAN relaxation (8 atoms, 384 k-points, spin-polarised, 5 steps): 11 s on 16 vCPUs (AMD EPYC).", "r²SCAN single point with band energies (16 atoms, 392 k-points, bands at 111 k-points, spin-polarised): 35 s on 16 vCPUs (AMD EPYC).", "r²SCAN single point with density of states (16 atoms, 98 k-points, 784-point k-mesh for the density of states, spin-polarised): 16 s on 16 vCPUs (AMD EPYC).", "r²SCAN+SOC single point with density of states (16 atoms, 98 k-points, 784-point k-mesh for the density of states): 68 s on 16 vCPUs (AMD EPYC).", "Together these used 1.8 vCPU-hours."]}}